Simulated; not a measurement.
{"formula": "V5Fe2", "space_group": "C2/m", "property": "relaxed structure and formation energy", "method": {"name": "r²SCAN", "program": "dft", "known_error": "On magnetic metals in our tests, it missed measured formation enthalpies by 0.08 eV per atom and volumes by 2% on average. Its competing phases and elements may have used any of our builds. Put on one zero, their energies agreed within 0.13 meV per atom in nine of ten, but about one magnetic run in fifty ended in another state."}, "notes": ["A learned potential took the relaxation's first steps, and DFT finished it. No distortion of lower symmetry was looked for, except any that an order of spins or orbitals brings, so the crystal may be unstable against one.", "The hull is built from a list of measured and predicted phases of these elements, in the same method. Most of those were relaxed by a learned potential and then loosely by DFT, which in a few left the potential's cell as it was.", "In our tests the cohesive energies of 22 transition metals missed by 0.4 eV per atom on average, and a compound carries its elements' errors in proportion.", "The states at the Fermi level are averaged over about 0.1 eV.", "A label such as V1 counts that element's sites, in the structure's order.", "The formation energy is relative to bcc V and ferromagnetic bcc Fe.", "Our list of phases has no other structure of this formula, so none was compared.", "r²SCAN puts the magnetic metals Cr, Fe and Co too low in energy beside many of their compounds, so one that has been made can seem unstable, most of all where that element is among its competing phases. In our tests, the formation energies of CoSb, Co₂P, Zr₂Co, HfCo₂, FeGe, FeSi and Cr₃Si lay about 0.1 to 0.2 eV per atom above measured ones, but those of Pt's alloys with Cr or Fe (CrPt₃, FePt, FePt₃ and Fe₃Pt) lay about as far below.", "r²SCAN can give a metal moments that are too large, or that the real one lacks, and can choose the wrong order."], "values": {"formation_energy_eV_per_atom": -0.07, "energy_above_hull_meV_per_atom": 18, "cohesive_energy_eV_per_atom": 4.74, "band_gap_eV": 0.0, "states_at_fermi_level_per_eV_per_atom": 0.7, "unenhanced_sommerfeld_coefficient_mJ_per_K2_per_mol_of_atoms": 1.65, "density_g_per_cm3": 6.85, "volume_Å3_per_atom": 12.69, "magnetic_order": "antiferromagnetic", "kind_of_order_is_decided_in_this_method": true, "net_moment_μB_per_formula_unit": 0.0, "dimensions_of_bonding": 3, "is_polar": false, "nearest_neighbours_Å": {"V–Fe": 2.52}, "neighbours": {"V1": "4 Fe at 2.55 Å and 10 V (4 at 2.56 and 6 at 2.92 to 2.96 Å)", "V2": "5 Fe (2 at 2.52, 2 at 2.53 and 1 at 2.95 Å) and 9 V at 2.55 to 2.96 Å", "V3": "4 Fe (2 at 2.53, 1 at 2.94 and 1 at 2.95 Å) and 10 V (6 at 2.55 to 2.56 and 4 at 2.92 to 2.96 Å)", "Fe": "11 V (8 at 2.52 to 2.55 and 3 at 2.94 to 2.95 Å) and 3 Fe (1 at 2.91 and 2 at 2.96 Å)"}, "lowest_mixture_of_other_formulas": [{"formula": "V3Fe", "space_group": "P4/mmm", "share_of_atoms": 0.914, "formation_energy_eV_per_atom": -0.085, "structure_is_by_analogy": true}, {"formula": "VFe2", "space_group": "I4/mmm", "share_of_atoms": 0.086, "formation_energy_eV_per_atom": -0.127, "structure_is_by_analogy": true}], "energy_above_that_mixture_meV_per_atom": 18}, "structure": {"cell": {"a": 9.273, "b": 2.961, "c": 6.538, "beta": 98.25}, "sites": [["V", "2a", 0, 0, 0], ["V", "4i", 0.1401, 0, 0.4289], ["V", "4i", 0.2846, 0, 0.8556], ["Fe", "4i", 0.4276, 0, 0.2869]], "relaxed_in": "r²SCAN", "before_relaxation": {"source": "a calculated one from the Alexandria database", "space_group": "C2/m", "cell": {"a": 9.262, "b": 2.901, "c": 6.496, "beta": 98.18}, "sites": [["V", "2a", 0, 0, 0], ["V", "4i", 0.1401, 0, 0.4287], ["V", "4i", 0.284, 0, 0.8556], ["Fe", "4i", 0.4292, 0, 0.2874]]}}, "notes_on_the_results": {"notes": ["The relaxed crystal is itself among the listed phases, one from Alexandria."]}, "run_times": {"relaxation_and_ground_state": ["The learned potential PET-OMat, first guess at the structure, which DFT may not use (7 atoms): 11 s on 4 vCPUs (AMD EPYC).", "r²SCAN single point (7 atoms, 120 k-points, spin-polarised): 26 s on 4 vCPUs (AMD EPYC).", "r²SCAN single point (7 atoms, 480 k-points, spin-polarised, light settings): 32 s on 16 vCPUs (AMD EPYC).", "r²SCAN relaxation, 7 runs: from 15 s (7 atoms, 480 k-points, 8 steps) to 60 s (14 atoms, 240 k-points, spin-polarised, 9 steps) on 16 vCPUs (AMD EPYC), summing to 4.4 min.", "r²SCAN single point (7 atoms, 540 k-points, light settings): 13 s on 4 vCPUs (AMD EPYC).", "r²SCAN single point, 61 runs (spin-polarised): from 7 s (7 atoms, 540 k-points, light settings) to 32 s (14 atoms, 576 k-points) on 16 vCPUs (AMD EPYC), summing to 14 min.", "r²SCAN single point with band energies (14 atoms, 576 k-points, bands at 358 k-points, spin-polarised): 68 s on 16 vCPUs (AMD EPYC).", "Together these used 5.5 vCPU-hours."]}}